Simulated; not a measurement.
{"formula": "Ga2SiS", "space_group": "I-42d", "property": "point defect", "of": {"defect": "N on Si's site"}, "method": {"name": "DD-RSH-CAM supercell at one k-point, with the atoms held where r²SCAN left them after a search in PBEsol, and corrected for its size", "program": "VASP 6.6.1, with our DFT code for the band gap and the permittivities, and pydefect 0.10.1 for the correction", "known_error": "Seventeen donors' levels were 0.19 eV from measured ones on average, but the six deeper than 0.1 eV were 0.4 off and the worst 1.7."}, "notes": ["Charges from +1 to −1 were calculated, in a supercell of 48 atoms whose images lie 10.4 Å apart. There, at one mean-value k-point, away from Γ, VASP relaxed nine defect structures with PBEsol, and then, with r²SCAN, the best at each charge that the defect held. A relaxation stops, often at its first step in the second functional, once it is predicted to gain under 4 meV more in the first or 8 meV in the second, and that gain is counted. One that runs out of steps may have up to 50 meV left. The size correction (after Kumagai and Oba) uses a static permittivity of 13.5 to 14.8 by axis.", "VASP then ran DD-RSH-CAM on four of the defect's structures and on the perfect cell, with the atoms held. Those are the states that were stable in r²SCAN or might become so, and the hybrid hasn't tested any other charge. The valence-band top is the perfect cell's highest level, moved by r²SCAN's step from its k-point to the true top, and the gap of 2.1 eV is DD-RSH-CAM's by our DFT code. DD-RSH-CAM's share of exact exchange falls from 100% at short range to 10% at long range, which is the inverse of the crystal's electronic permittivity, and is half way between at 0.4 Å.", "Only the nearest neighbours are listed, so longer bonds may be left out.", "The remaining notes are on the crystal's structure and ground state.", "The gap in r²SCAN is typically 20 to 30% too narrow, by our tests."], "structure": {"cell": {"a": 5.536, "c": 11.236}, "sites": [["Ga", "8d", 0.2392, 0.25, 0.125], ["Si", "4a", 0, 0, 0], ["S", "4b", 0, 0, 0.5]], "relaxed_in": "r²SCAN", "starting_structure": "a calculated one from the Alexandria database"}, "values": {"host_band_gap_eV": 2.12, "stable_charges": [1, -1], "transition_levels": [{"charges": "+1/-1", "above_valence_band_eV": 1.52, "below_conduction_band_eV": 0.6}]}, "ground_state": {"method": "r²SCAN", "program": "our DFT code", "energy_above_hull_meV_per_atom": 51, "magnetic_order": "none"}, "notes_on_the_results": {"notes": ["As the Fermi level rises through the gap, the defect's charge goes from +1 to −1. (+1/−1) lies 1.52 eV above the valence-band top and 0.60 eV below the conduction-band bottom. It takes more than one electron at once (negative U), and there the charge 0 lies 0.21 eV higher.", "Counting from the valence-band top, the study from r²SCAN's energies, in HSE06's gap of 2.1 eV, has (+1/−1) at 1.40 eV. That puts (+1/−1) 0.72 eV below HSE06's conduction-band bottom.", "At a charge of +1, it has 4 Ga at 2.06 Å, where Si had 4 Ga at 2.38 Å. At a charge of −1, it has 4 Ga at 1.92 to 2.23 Å, where Si had 4 Ga at 2.38 Å, and lies 0.3 Å off the site, and one Ga atom has moved 1.1 Å off its site."]}, "run_times": {"this_property": ["Our DFT code, r²SCAN DFPT permittivity and Born charges with their ground state (8 atoms, 5×5×5 k-mesh, 9×9×9 k-mesh for the density and further k-points of its own for the field's response): 36 s on 16 vCPUs (AMD EPYC).", "Our DFT code, RPA@r²SCAN dielectric matrix at one q-point with its ground state (8 atoms, 4 k-points, 718 empty bands, 150 eV screening cutoff): 14 s on 16 vCPUs (AMD EPYC).", "Our DFT code, DD-RSH-CAM single point (8 atoms, 75 k-points): 25 s on 16 vCPUs (AMD EPYC).", "Our DFT code, DD-RSH-CAM's screened stand-in single point with band energies (8 atoms, 75 k-points, bands at 2 k-points): 42 s on 16 vCPUs (AMD EPYC).", "Our DFT code, r²SCAN single point (8 atoms, 75 k-points): 6 s on 4 vCPUs (AMD EPYC).", "Our DFT code, HSE06 single point with band energies (8 atoms, 75 k-points, bands at 2 k-points): 42 s on 16 vCPUs (AMD EPYC).", "Our DFT code, r²SCAN single point with band energies (8 atoms, 147 k-points, bands at 4 k-points): 6 s on 4 vCPUs (Intel Xeon 6975P-C).", "Our DFT code, r²SCAN DFPT Γ-point phonons, permittivity and Born charges with their ground state (8 atoms, 5×5×5 k-mesh, 9×9×9 k-mesh for the density and further k-points of its own for the field's response): 46 s on 16 vCPUs (AMD EPYC).", "pydefect, finite-size charge corrections, 13 runs: 2 to 3 s each on 4 vCPUs, summing to 30 s.", "Its runs, timed or not, include those on the perfect crystal, and the semilocal search for the defect's structures."]}}